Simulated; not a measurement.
{"formula": "Sc6RhTe2", "space_group": "P-62m", "property": "relaxed structure and formation energy", "method": {"name": "r²SCAN", "program": "dft", "known_error": "On compounds other than oxides and halides in our tests, it missed measured formation enthalpies by 0.06 eV per atom and volumes by 1.6% on average. Its competing phases and elements may have used one too. Put on one zero, their energies agreed within 0.13 meV per atom in nine of ten, but about one magnetic run in fifty ended in another state."}, "notes": ["A learned potential took the relaxation's first steps, and DFT finished it. No distortion of lower symmetry was looked for, except any that an order of spins or orbitals brings, so the crystal may be unstable against one.", "The values with spin–orbit coupling rest on a further run, with no atom moved and the spins started along c. All the others leave it out.", "The hull is built from a list of measured and predicted phases of these elements, in the same method. Most of those were relaxed by a learned potential and then loosely by DFT, which in a few left the potential's cell as it was.", "In our tests the cohesive energies of 22 transition metals missed by 0.4 eV per atom on average, and a compound carries its elements' errors in proportion.", "The states at the Fermi level are averaged over about 0.1 eV.", "A label such as Sc1 counts that element's sites, in the structure's order.", "The formation energy is relative to hcp Sc (ferromagnetic in r²SCAN, unlike the real metal; the moments lower that metal by about 40 meV per Sc atom), fcc Rh and trigonal Te.", "Our list of phases has no other structure of this formula, so none was compared."], "caution": "Some of these results are doubtful; see the notes after them.", "structure": {"cell": {"a": 7.769, "c": 3.795}, "sites": [["Sc", "3f", 0.391, 0, 0], ["Sc", "3g", 0.7591, 0, 0.5], ["Rh", "1a", 0, 0, 0], ["Te", "2d", "1/3", "2/3", 0.5]], "relaxed_in": "r²SCAN", "before_relaxation": {"source": "a measured one from the Crystallography Open Database", "space_group": "P-62m", "cell": {"a": 7.718, "c": 3.838}, "sites": [["Sc", "3f", 0.3932, 0, 0], ["Sc", "3g", 0.758, 0, 0.5], ["Rh", "1a", 0, 0, 0], ["Te", "2d", "1/3", "2/3", 0.5]]}}, "values": {"formation_energy_eV_per_atom": -0.868, "energy_above_hull_meV_per_atom": 0, "cohesive_energy_eV_per_atom": 4.66, "band_gap_eV": 0.0, "states_at_fermi_level_per_eV_per_atom": 0.91, "unenhanced_sommerfeld_coefficient_mJ_per_K2_per_mol_of_atoms": 2.15, "density_g_per_cm3": 5.26, "volume_Å3_per_atom": 22.04, "magnetic_order": "ferromagnetic", "kind_of_order_is_decided_in_this_method": false, "net_moment_μB_per_formula_unit": 0.98, "formation_energy_with_spin_orbit_eV_per_atom": -0.862, "band_gap_with_spin_orbit_eV": 0.0, "states_at_fermi_level_with_spin_orbit_per_eV_per_atom": 0.91, "dimensions_of_bonding": 3, "is_polar": false, "nearest_neighbours_Å": {"Sc–Rh": 2.67, "Sc–Te": 3.01}, "neighbours": {"Sc1": "1 Rh at 3.04 Å, 4 Te at 3.06 Å and 6 Sc (4 at 3.26 and 2 at 3.43 Å)", "Sc2": "2 Rh at 2.67 Å (91° apart), 2 Te at 3.01 Å and 8 Sc (2 at 3.24, 4 at 3.26 and 2 at 3.43 Å)", "Rh": "9 Sc (6 at 2.67 and 3 at 3.04 Å) [tricapped trigonal prism]", "Te": "9 Sc (3 at 3.01 and 6 at 3.06 Å)"}, "shortest_distances_of_other_pairs_Å": {"Rh–Rh": 3.79}, "lowest_mixture_of_other_formulas": [{"formula": "Sc4RhTe", "space_group": "Pnma", "share_of_atoms": 0.667, "formation_energy_eV_per_atom": -0.84, "structure_is_from": "Alexandria"}, {"formula": "Sc2Te", "space_group": "Pnma", "share_of_atoms": 0.333, "formation_energy_eV_per_atom": -0.924, "structure_is_from": "the Materials Project"}], "energy_above_that_mixture_meV_per_atom": 0}, "measured": ["Measured at an unlisted temperature: a = 7.718 Å and c = 3.838 Å (Inorganic Chemistry 43, 436, 2004; COD 4344167). The relaxed volume is 0.2% larger. In the measured cell, the relaxed fractional coordinates put every atom within 0.02 Å of its measured place.", "The measured superconducting critical temperature is about 2 K (quoted by Yuchi et al., arXiv:2410.16684, 2024).", "Measured: volume 22.00 Å³/atom (diffraction)."], "notes_on_the_results": {"notes": ["Through its 4 Te, Sc1 shares edges with 8 Sc, and corners with 16 Sc (Sc–Te–Sc 65 to 142°). Through its 2 Te, Sc2 shares edges with 2 Sc, and corners with 12 Sc (Sc–Te–Sc 65 to 142°). That count leaves out Rh.", "The relaxed crystal is itself among the listed phases, one from the Materials Project, and the Materials Project or the COD lists a sample in its space group.", "The magnetic order is undecided, since the lowest states are too close to rank with confidence. DFT often gives a metal weak moments that the real one lacks, so this one's may not be real."]}, "run_times": {"relaxation_and_ground_state": ["r²SCAN single point, 10 runs (9 atoms): from 11 s (54 k-points, spin-polarised) to 64 s (637 k-points, spin-polarised) on 4 vCPUs (AMD EPYC), summing to 5.3 min.", "r²SCAN single point (18 atoms, 198 k-points, spin-polarised, light settings): 31 s on 16 vCPUs (AMD EPYC).", "r²SCAN relaxation (9 atoms, 250 k-points, spin-polarised, 6 steps): 25 s on 16 vCPUs (AMD EPYC).", "r²SCAN single point with band energies (9 atoms, 637 k-points, bands at 128 k-points, spin-polarised): 21 s on 16 vCPUs (AMD EPYC).", "r²SCAN single point with density of states (9 atoms, 128 k-points, 1,024-point k-mesh for the density of states, spin-polarised): 17 s on 16 vCPUs (Intel Xeon).", "r²SCAN+SOC single point with density of states (9 atoms, 128 k-points, 1,024-point k-mesh for the density of states): 83 s on 16 vCPUs (AMD EPYC).", "Together these used 68 vCPU-minutes."]}}